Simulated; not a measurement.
{"formula": "Tl2HgMnBr6", "space_group": "P-1", "property": "relaxed structure and formation energy", "method": {"name": "r²SCAN+U+rVV10 (U = 1.7 eV on Mn)", "program": "our DFT code", "known_error": "On oxides and halides with a U in our tests, it missed measured formation enthalpies by 0.03 eV per atom and volumes by 2% on average. Its competing phases and elements may have used any of our builds. Put on one zero, their energies agreed within 0.13 meV per atom in nine of ten, but about one magnetic run in fifty ended in another state."}, "notes": ["A learned potential took the relaxation's first steps, and DFT finished it. No distortion of lower symmetry was looked for, except any that an order of spins or orbitals brings, so the crystal may be unstable against one.", "The values with spin–orbit coupling rest on a further run, with no atom moved and the spins started along c. All the others leave it out. In our tests on six compounds, our DFT code and VASP differed by 0.01 eV per atom on average in the coupling's effect on the formation energy.", "The hull is built from a list of measured and predicted phases of these elements, in the same method. Most of those were relaxed by a learned potential and then loosely by DFT, which in a few left the potential's cell as it was.", "The energies of the metals with a U, and of O₂, F₂ and Cl₂, each have a shift that is fitted to measured formation enthalpies.", "A label such as Br1 counts that element's sites, in the structure's order.", "Our list of phases has no other structure of this formula, so none was compared.", "Its gap is called direct or indirect in the zone of the magnetic cell, which is twice as large as the crystal's primitive cell and folds its bands.", "In our tests on five chlorides and bromides, the gap in r²SCAN with a U was up to 1.5 eV too narrow.", "r²SCAN+U+rVV10 can choose the wrong magnetic order, or give one to a crystal that really has none."], "structure": {"cell": {"a": 7.249, "b": 7.394, "c": 7.691, "alpha": 94.65, "beta": 115.96, "gamma": 117.78}, "sites": [["Tl", "2i", 0.4742, 0.2335, 0.7199], ["Hg", "1a", 0, 0, 0], ["Mn", "1g", 0, 0.5, 0.5], ["Br", "2i", 0.0155, 0.7862, 0.3109], ["Br", "2i", 0.1207, 0.778, 0.8468], ["Br", "2i", 0.4774, 0.6821, 0.6781]], "relaxed_in": "r²SCAN+U+rVV10 (U = 1.7 eV on Mn)", "before_relaxation": {"source": "a calculated one from the Alexandria database", "space_group": "P-1", "cell": {"a": 7.316, "b": 7.411, "c": 8.002, "alpha": 95.06, "beta": 114.92, "gamma": 116.34}, "sites": [["Tl", "2i", 0.4657, 0.2285, 0.7012], ["Hg", "1a", 0, 0, 0], ["Mn", "1g", 0, 0.5, 0.5], ["Br", "2i", 0.0203, 0.7876, 0.3286], ["Br", "2i", 0.1156, 0.771, 0.8604], ["Br", "2i", 0.4589, 0.6774, 0.6705]]}}, "values": {"formation_energy_eV_per_atom": -0.892, "energy_above_hull_meV_per_atom": 50, "band_gap_eV": 1.46, "gap_is_direct": true, "least_direct_gap_eV": 1.46, "density_g_per_cm3": 6.2, "volume_Å3_per_atom": 30.62, "magnetic_order": "antiferromagnetic", "kind_of_order_is_decided_in_this_method": true, "net_moment_μB_per_formula_unit": 0.0, "formation_energy_with_spin_orbit_eV_per_atom": -0.852, "band_gap_with_spin_orbit_eV": 1.45, "dimensions_of_bonding": 3, "is_polar": false, "nearest_neighbours_Å": {"Hg–Br": 2.6, "Mn–Br": 2.62, "Tl–Br": 3.29}, "neighbours": {"Tl": "7 Br at 3.29 to 3.88 Å [2 more Br at 4.07 to 4.11 Å]", "Hg": "6 Br (2 at 2.60, 2 at 2.92 and 2 at 2.96 Å, the nearest two 180° apart)", "Mn": "6 Br (2 at 2.62, 2 at 2.65 and 2 at 2.74 Å) [MnBr₆ octahedron, angles 86 to 94°]", "Br1": "1 Mn at 2.65 Å, 1 Hg at 2.96 Å and 3 Tl (1 at 3.29, 1 at 3.38 and 1 at 3.88 Å)", "Br2": "1 Hg at 2.60 Å, 1 Mn at 2.74 Å (Hg–Br–Mn 146°) and 2 Tl at 3.38 and 3.68 Å", "Br3": "1 Mn at 2.62 Å, 1 Hg at 2.92 Å (Mn–Br–Hg 155°) and 2 Tl at 3.31 and 3.35 Å"}, "lowest_mixture_of_other_formulas": [{"formula": "TlHgBr3", "space_group": "Pnma", "share_of_atoms": 0.5, "formation_energy_eV_per_atom": -0.725, "structure_is_by_analogy": true}, {"formula": "TlMnBr3", "space_group": "Pnma", "share_of_atoms": 0.5, "formation_energy_eV_per_atom": -1.159, "structure_is_by_analogy": true}], "energy_above_that_mixture_meV_per_atom": 50}, "notes_on_the_results": {"notes": ["Through its 7 Br, Tl shares edges with 4 Tl, 3 Hg and 3 Mn, and corners with 2 Tl, 1 Hg and 1 Mn. Through its 6 Br, Hg shares edges with 6 Tl, and corners with 2 Tl and 6 Mn. Through its 6 Br, Mn shares edges with 6 Tl, and corners with 2 Tl and 6 Hg.", "The formation energy is relative to hcp Tl, solid Hg, Mn's fitted energy and solid Br₂.", "Occupations of the d shells' natural orbitals, out of 1 for each spin, with U = 1.7 eV on Mn: Mn, majority 1.00 × 3, 0.99 × 2 and minority 0.12, 0.09, 0.03 × 3."]}, "run_times": {"relaxation_and_ground_state": ["The learned potential PET-OMat, first guess at the structure, which DFT may not use (10 atoms): 9 s on 4 vCPUs (AMD EPYC).", "Our DFT code, r²SCAN+U+rVV10 single point, 8 runs (spin-polarised): from 7 s to 15 s (both of those: 20 atoms, 12 k-points, light settings) on 16 vCPUs, summing to 86 s.", "Our DFT code, r²SCAN+U+rVV10 single point, 5 runs (10 atoms, spin-polarised, light settings): from 17 s to 23 s (both of those: 24 k-points) on 4 vCPUs (Intel Xeon), summing to 99 s.", "Our DFT code, r²SCAN+U+rVV10 relaxation, 4 runs (spin-polarised): from 26 s (10 atoms, 5×5×5 k-mesh, 2 steps) to 2.1 min (20 atoms, 90 k-points, 6 steps) on 16 vCPUs (Intel Xeon), summing to 4.0 min.", "Our DFT code, r²SCAN+U+rVV10 single point with band energies, 3 runs (20 atoms, spin-polarised): from 22 s (12 k-points, bands at 13 k-points) to 1.9 min (90 k-points, bands at 95 k-points) on 16 vCPUs (Intel Xeon), summing to 2.9 min.", "Our DFT code, r²SCAN+U+rVV10+SOC single point with band energies (20 atoms, 12 k-points, bands at 13 k-points): 75 s on 16 vCPUs (Intel Xeon).", "Together these used 2.7 vCPU-hours."]}}